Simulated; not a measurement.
{"title": "Selective deposition: Ru(tmm)(CO)₃ [tricarbonyl(trimethylenemethane)ruthenium] on a layer of the inhibitor IMe [1,3-dimethylimidazol-2-ylidene] on methylated amorphous SiO₂ (a model of SiOCH), with 2.8 Si–CH₃ and 1.4 OH per nm²", "layer": {"each_molecule_binds_by": "IMe + H* → C₅H₉N₂*", "molecules_in_the_full_cell": 1, "molecules_per_nm2": 0.7, "note": "The layer is taken as given here, whether or not it would form and last at a process's temperature."}, "notation": "A star marks what is bound to the surface, and an inhibitor's group is written as its formula in square brackets.", "series": [{"series": "Selective deposition: Ru(tmm)(CO)₃ [tricarbonyl(trimethylenemethane)ruthenium] on a layer of IMe [1,3-dimethylimidazol-2-ylidene] on each surface", "what_changes": "the surface"}, {"series": "Selective deposition: each precursor on a layer of IMe [1,3-dimethylimidazol-2-ylidene] on methylated amorphous SiO₂ (a model of SiOCH), with 2.8 Si–CH₃ and 1.4 OH per nm²", "what_changes": "the precursor"}, {"series": "Selective deposition: Ru(tmm)(CO)₃ [tricarbonyl(trimethylenemethane)ruthenium] on a layer of each inhibitor on methylated amorphous SiO₂ (a model of SiOCH), with 2.8 Si–CH₃ and 1.4 OH per nm²", "what_changes": "the inhibitor"}], "method": {"slab": "The slab was cut from a glass that the learned potential PET-MAD-S 1.6 quenched from the melt, and that r²SCAN+rVV10 relaxed to zero stress. Its lower part is held, and the cut bonds there are capped with H or OH. That potential chose which silanols to condense, and CH₃ then took the place of four of the six OH that were left. One OH lies in the open, and the other is sheltered, on a Si that also bears a CH₃. r²SCAN+rVV10 relaxed that, and found none of a learned potential's annealed forms lower. Learned potentials proposed the layer's packing. For this record DFT relaxed all but the 34 held atoms of the slab's 124 (Si₂₉C₉H₂₈N₂O₅₆), in a periodic cell of 12.05 by 12.04 Å at 91° (1.45 nm²) that is 27.5 Å high.", "dft": "Plane-wave PAW DFT, with a cutoff of 540 eV (around which the plane waves fade out), the Γ point alone, Gaussian smearing of 0.01 eV and a dipole correction. Each gas is one molecule in a box, at the same cutoff. Structures were converged on r²SCAN+rVV10's own forces, to 0.05 eV/Å, or at worst 0.1, unless a doubt says otherwise, by our optimiser, in which a learned potential only chooses the next point. Each energy is then a single point with a search for lower electronic states, magnetic ones included. The values in HSE06-D3(BJ), optB88-vdW, rev-vdW-DF2 and ωB97M-V are such single points on r²SCAN+rVV10's structures, and not those methods' own minima or saddles.", "search": "The structures were proposed by the potential PET-MAD (PET-MAD-S 1.6, learned from r²SCAN without spin), with D3(BJ) added. For binding, the whole precursor was dropped on the layer from up to 32 starts, and the lowest were briefly annealed with the layer. A reaction's own start counts as bound too, unless the potential's way in to it has a hump that would hinder it. A lower start behind such a hump is noted, or listed as a reaction if it binds by over 1.8 eV. Each search's energies count from the lowest, in DFT, of a few forms of the layer alone, among them any lower one that it had itself made. These reactions were searched, unless a note says otherwise: the sort that is fastest on the clean face and up to two others, at the roomiest places that the layer leaves, and the likeliest of a few sorts of attack on the inhibitor. For each, the precursor was lowered into the layer from up to 32 starts, held with its bonds half made, and annealed. The lowest structures were climbed to saddles, or scanned along those bonds. Where the top was low, the precursor was also drawn back out by stages, to look for a higher point on its way in. DFT then converged the best path's top and its products, but didn't follow the path between them. A saddle has a negative curvature in DFT along the reacting bonds, and may have soft unstable motions besides. Where none was reached, the top is a structure that springs held, without the springs' energy, which can lie above or below the true saddle. Where the way in has a top too, the values are for the one whose free energy at 500 K is estimated to be higher, and each rate takes whichever is higher by its own method and temperature. A second learned potential also annealed some of the best structures, and its structure is used where DFT found that clearly lower. A lower pose or path, or another reaction altogether, may exist.", "states": "All of these are r²SCAN+rVV10's, unless a key names another method. An atom's number is its place in the cell, and a bonded neighbour is any atom within about 1.3 times the sum of the covalent radii, which at a saddle can be a mere contact. Energies count from the surface before the step, with any arriving gas far away. A slab's gap and edges are those of the whole thin slab at its k-points, surface states and underside included, so they aren't the material's own. The dipole is the whole cell's, and is positive where its positive end is on top. The room above a site is the mean distance to the inhibitors' nearest heavy atom from points 1.5, 3 and 4.5 Å above it, each counted up to 6 Å. Positions are those of the precursor and the atoms that hold it, with the vacuum along +z.", "rates": "Rates are by transition-state theory, from each named method's energies on r²SCAN+rVV10's structures, with a value for each temperature. The spread is the range of the methods' logarithms. rev-vdW-DF2 and optB88-vdW are close kin, so their agreement shows little. Gases are ideal, with their translation, rigid rotation, symmetry number and spin. Estimated vibrations come from a rule of ours, which turns a gas's rigid motions into soft vibrations and is fitted to calculated ones, so their prefactors are only typical ones. On 919 calculated states, most of them outside that fit, it misses the free energy's thermal part by 12% on average (about 13-fold in a rate at 280 °C), and by far more with bulky ligands, so it's shifted to match a like calculated state where there is one. For a bulky precursor that is bonded or reacting on an insulator's layer, that shift instead comes from fits of ours to how tightly its structure is held, made on about 4,000 calculated states. With each face left out in turn, they miss those states' thermal part by 5% on average (about threefold in a rate at 250 °C). They're less sure in the most crowded states, and at a top that is no saddle. Every site is taken to cover 0.2 nm², to match the calculated one, to ignore its neighbours and to trap each molecule that strikes it while it's empty. Desorption follows from that by detailed balance. “At once” marks a constant over kT/h, about 10¹³ s⁻¹, where this theory fails and no spread is given. A reaction's rate is how fast an unreacted site is converted for good, if that were its only reaction. A product can fall back until its by-product leaves, or until a further step uses it up, which is assumed to take a second. Only the time that a site spends unreacted is counted, so a rate can exceed that step's. The rate includes the wait for a molecule, so it can't exceed the collisions, and methods that all reach that limit may still differ on the barrier. Tunnelling, other conformers and a weakly bound molecule's free gliding are left out, so the spread isn't the whole error. These are single steps on an ideal face, and not rates of growth."}, "known_errors": ["This method's transition states missed our check against measurements: r²SCAN+rVV10 put 18 of 19, mostly of small molecules on silicon and metals, lower against the gas than experiments do, and was off by 0.38 eV on average (76% of their mean size, or 3.7 decades in a rate at 250 °C), and rev-vdW-DF2 by 0.30 eV (59%). A second check judged r²SCAN+rVV10's mean errors by pass marks that we fixed beforehand. Its measurements are mostly of small molecules, and its desorptions mostly of weakly bound ones, near 200 K. The 55 free-energy barriers to desorption from metals were 22% off, mostly too high, which passes, but is no better than guessing one value for all (rev-vdW-DF2 was 30% off, mostly too low, and misses). Without Au and Ag r²SCAN+rVV10's error is 32%, which would miss. The 31 on bare oxides and graphite were 18% off, which passes (rev-vdW-DF2 was 29% off, and misses). The 20 prefactors of desorption were 1.5 decades off, mostly too high, which only just passes, but is no better than guessing one value for all. The 16 free-energy barriers to a first reaction on metals were 26% off, mostly too low, which misses (rev-vdW-DF2 was 26% off, mostly too low, and misses). The 14 free-energy barriers to a layer's decomposition on metals were 51% off, mostly too high, which misses, and is no better than guessing one value for all (rev-vdW-DF2 was 50% off, and misses). The worst was four times too high, in a perfect layer that left its fragments no free site, and 3 more layers gave no value. The 10 chances that a precursor reacts at a collision were 4.2 decades off, too high in 8, which misses, and is no better than guessing one value for all (rev-vdW-DF2 was 4.0 decades off, too high in 8, and misses). About half of those references are our estimates from the dose that saturates a face, whereas the calculation is for its best site. The 12 chances that H₂ or CH₄ reacts at a collision with a metal were 1.6 decades off, too high in 12, which passes (rev-vdW-DF2 was 1.0 decades off, too high in 10, and passes). The 43 full layers' densities were 27% off, which misses. On metals the outcome was right for 42 of 43 molecules that react on heating, and 18 of 27 that leave whole, which misses. Another 5 of its slowest cases hadn't ended. No rate was checked for a precursor of Mo, Ru or Hf, on a native oxide, or for any precursor on a layer.", "The layer is one packing in a small periodic cell, on an ideal slab, and a missing molecule repeats in every cell. A real layer has a range of gaps, and boundaries and dirt, and can spread aside to make room. A co-reactant can also change it, as by hydrolysing a silane's remaining ligands. So these numbers don't say whether a real film grows. No barrier in a layer has been checked against a measurement.", "Forty cases on layers were searched again, from another seed and with twice the effort. In r²SCAN+rVV10, 76 bound states moved by 0.06 eV on average (5% of the binding), and three were lower by 0.2 to 0.9 eV. 126 reactions' tops moved by 0.15 eV (13% of their mean distance from the gas's level): 12 were lower by 0.2 to 1.3 eV, and 14 higher by 0.2 to 1.0. So the fastest rate at 250 °C moved over a hundredfold on 17 of 75 faces. Both searches share their potentials and their rules for sites, and can miss the same path.", "Outside the rates, energies are electronic ones, extrapolated to no smearing, with no zero-point, thermal or entropy terms and no spin–orbit coupling. They hold for this slab and coverage, and the slab's size wasn't varied for this case.", "These are calculated steps on ideal slabs, and no forecast of whether or where a film grows, even where the methods agree. A rule that we built on such steps called 22 of 50 published cases of selective deposition rightly (44%), where always saying “no selectivity” gets 25.", "The SiOCH slab may not be in its lowest form. "], "doubts": ["This is one patch of 1.5 nm² of one glass, whose sites differ from each other and from other patches'. It has strained small rings, and hollows about 5 Å deep. Its methyls are all on top, where a real low-k film also has them inside, and often pores."], "on_the_full_layer": {"the_layer_alone": {"room_above_the_roomiest_site_Å": 6.0, "gap_eV": {"r²SCAN+rVV10": 4.59, "HSE06-D3(BJ)": 5.78}, "band_edges_from_the_vacuum_eV": {"r²SCAN+rVV10": {"highest_filled": -6.06, "lowest_empty": -1.47}, "HSE06-D3(BJ)": {"highest_filled": -6.79, "lowest_empty": -1.01}}, "dipole_e_Å": 0.45}, "binding": {"value": {"quantity": "adsorption energy of the whole precursor, which is negative where it binds", "eV": {"r²SCAN+rVV10": -0.55, "HSE06-D3(BJ)": -0.58, "optB88-vdW": -0.69, "rev-vdW-DF2": -0.47, "ωB97M-V": -0.59}, "agreement": "The slab's 5 methods with dispersion agree on the sign, and span 0.22 eV, or 40% of r²SCAN+rVV10's value."}, "held_by": "no bond or hydrogen bond, going by distances", "shortest_distances_Å": {"its Ru to the face's H": 2.79}, "height_of_its_Ru_above_the_undisturbed_layer's_highest_heavy_atom_Å": 2.3, "bader_charge_of_the_bound_molecule_e": 0.03}, "reactions": [{"sort": "addition of the face's O–H to its tmm ligand and its Ru", "equation": "O–H* + Ru(tmm)(CO)₃ → O–Ru(CO)₃(tmm·H)*"}, {"sort": "loss of its CO to the gas", "equation": "Ru(tmm)(CO)₃ → Ru(tmm)(CO)₂* + CO", "outcome": "DFT converged a saddle. On the way in between the inhibitors, the potential found no hump that lay above both its own top of the reaction and a level 1.1 eV under the gas.", "doubts": ["Some of these results are doubtful; see the notes after them."], "values": [{"quantity": "energy of the saddle, from the layer and the gas apart", "eV": {"r²SCAN+rVV10": 1.13, "HSE06-D3(BJ)": 1.13, "optB88-vdW": 0.88, "rev-vdW-DF2": 1.17, "ωB97M-V": 1.07}, "agreement": "The slab's 5 methods with dispersion agree on the sign, and span 0.29 eV, or 26% of r²SCAN+rVV10's value."}, {"quantity": "barrier, from the bound precursor to the saddle", "eV": {"r²SCAN+rVV10": 1.68, "HSE06-D3(BJ)": 1.71, "optB88-vdW": 1.58, "rev-vdW-DF2": 1.64, "ωB97M-V": 1.66}, "agreement": "The slab's 5 methods with dispersion span 0.13 eV, or 8% of r²SCAN+rVV10's value."}, {"quantity": "that top less the same reaction's on the clean face, each from its own reactants apart, in its own cell and at its own best site, which needn't be the same one", "eV": {"r²SCAN+rVV10": -0.07, "HSE06-D3(BJ)": -0.03, "optB88-vdW": -0.06, "rev-vdW-DF2": -0.04, "ωB97M-V": -0.04}, "agreement": "The slab's 5 methods with dispersion agree on the sign, and span 0.04 eV, about a value near zero."}, {"quantity": "reaction energy with all the products on the surface, from the layer and the gas apart", "eV": {"r²SCAN+rVV10": 0.77, "HSE06-D3(BJ)": 0.68, "optB88-vdW": 0.51, "rev-vdW-DF2": 0.85, "ωB97M-V": 0.49}, "agreement": "The slab's 5 methods with dispersion agree on the sign, and span 0.36 eV, or 47% of r²SCAN+rVV10's value."}, {"quantity": "reaction energy with its last product in the gas, from the layer and the gas apart", "eV": {"r²SCAN+rVV10": 0.97, "HSE06-D3(BJ)": 0.9, "optB88-vdW": 0.78, "rev-vdW-DF2": 1.03, "ωB97M-V": 0.7}, "agreement": "The slab's 5 methods with dispersion agree on the sign, and span 0.33 eV, or 34% of r²SCAN+rVV10's value."}], "states": [{"state": "the reaction's top", "energy_eV": 1.13, "lengths_Å": {"Ru125–O106": 2.75, "Ru125–C136": 2.67}, "height_of_its_Ru_above_the_undisturbed_layer's_highest_heavy_atom_Å": 1.7, "bonded_neighbours_Å": {"O106": "H107 0.97, Si71 1.65", "Ru125": "C138 1.88, C140 1.88, C127 2.07, C129 2.14, C126 2.27, C128 2.27", "C136": "O137 1.14"}, "bader_charges_e": {"O106": -1.45, "Ru125": 0.86, "C136": 1.09}, "gap_eV": {"r²SCAN+rVV10": 2.89, "HSE06-D3(BJ)": 3.75}, "dipole_e_Å": 0.09}, {"state": "the products on the surface", "energy_eV": 0.77, "lengths_Å": {"Ru125–O106": 2.32, "Ru125–C136": 6.27}, "height_of_its_Ru_above_the_undisturbed_layer's_highest_heavy_atom_Å": 1.1, "bonded_neighbours_Å": {"O106": "H107 0.96, Si71 1.66, Ru125 2.32", "Ru125": "C140 1.87, C138 1.88, C127 2.07, C129 2.15, C128 2.25, C126 2.26, O106 2.32", "C136": "O137 1.13"}, "bader_charges_e": {"O106": -1.41, "Ru125": 0.89, "C136": 1.23}, "gap_eV": {"r²SCAN+rVV10": 3.54, "HSE06-D3(BJ)": 4.48}, "dipole_e_Å": -0.08}, {"state": "the surface without what leaves", "energy_eV": 0.97, "lengths_Å": {"Ru125–O106": 2.32}, "height_of_its_Ru_above_the_undisturbed_layer's_highest_heavy_atom_Å": 1.1, "bonded_neighbours_Å": {"O106": "H107 0.96, Si71 1.66, Ru125 2.32", "Ru125": "C140 1.88, C138 1.88, C127 2.07, C129 2.15, C128 2.25, C126 2.26, O106 2.32"}, "bader_charges_e": {"O106": -1.41, "Ru125": 0.89}, "gap_eV": {"r²SCAN+rVV10": 3.53, "HSE06-D3(BJ)": 4.47}, "dipole_e_Å": -0.07}], "notes_on_the_results": {"doubts": ["Its saddle wasn't followed down to the reactants and the products."]}}, {"sort": "an attack at a lone pair of the inhibitor's N", "equation": "[C₅H₉N₂]* + Ru(tmm)(CO)₃ → [C₅H₉N₂]Ru(tmm)(CO)₂* + CO", "outcome": "Its products didn't keep their bonds as DFT relaxed them."}], "rates": {"celsius": [150, 250, 350], "gas_pressure_Pa": 10, "log10_collisions_with_a_site_per_second": [4.2, 4.2, 4.1], "the_whole_molecule": {"vibrations": "estimated", "entropy_of_adsorption_J_per_mol_K_at_250_C_and_1_bar": -184, "desorption": {"log10_rate_constant_per_second": {"r²SCAN+rVV10": [12.3, "at once", "at once"], "rev-vdW-DF2": ["at once", "at once", "at once"], "optB88-vdW": [10.6, 12.0, 12.9], "HSE06-D3(BJ)": [11.9, 13.0, "at once"], "ωB97M-V": [11.9, 13.0, "at once"]}}, "log10_share_of_sites_taken_if_it_did_not_react": {"r²SCAN+rVV10": [-8.1, -9.2, -9.9], "rev-vdW-DF2": [-9.1, -9.9, -10.5], "optB88-vdW": [-6.4, -7.8, -8.7], "HSE06-D3(BJ)": [-7.7, -8.9, -9.6], "ωB97M-V": [-7.7, -8.8, -9.6], "spread": [2.7, 2.1, 1.8]}}, "reactions": [{"equation": "O–H* + Ru(tmm)(CO)₃ → O–Ru(CO)₃(tmm·H)*"}, {"equation": "Ru(tmm)(CO)₃ → Ru(tmm)(CO)₂* + CO", "vibrations": "estimated", "over_its_transition_state_from_the_bound_molecule": {"log10_prefactor_per_second_at_250_C": 13.2, "arrhenius_activation_energy_eV_at_250_C": {"r²SCAN+rVV10": 1.65, "rev-vdW-DF2": 1.61, "optB88-vdW": 1.55, "HSE06-D3(BJ)": 1.68, "ωB97M-V": 1.63}, "log10_rate_constant_per_second": {"r²SCAN+rVV10": [-6.5, -2.8, -0.2], "rev-vdW-DF2": [-6.1, -2.4, 0.1], "optB88-vdW": [-5.3, -1.8, 0.6], "HSE06-D3(BJ)": [-6.9, -3.0, -0.4], "ωB97M-V": [-6.3, -2.6, 0.0], "spread": [1.6, 1.2, 1.0]}}, "log10_reverse_rate_constant_per_second": {"r²SCAN+rVV10": [7.7, 8.5, 9.0], "rev-vdW-DF2": [8.2, 8.9, 9.4], "optB88-vdW": [7.6, 8.4, 9.0], "HSE06-D3(BJ)": [6.7, 7.7, 8.3], "ωB97M-V": [5.1, 6.4, 7.2], "spread": [3.1, 2.5, 2.2]}, "desorption_of_its_by_product": {"log10_rate_constant_per_second": {"r²SCAN+rVV10": ["at once", "at once", "at once"], "rev-vdW-DF2": ["at once", "at once", "at once"], "optB88-vdW": [12.8, "at once", "at once"], "HSE06-D3(BJ)": ["at once", "at once", "at once"], "ωB97M-V": ["at once", "at once", "at once"]}}, "log10_chance_that_a_colliding_molecule_reacts_before_it_leaves": {"r²SCAN+rVV10": [-18.9, -16.1, -14.2], "rev-vdW-DF2": [-19.3, -16.5, -14.5], "optB88-vdW": [-15.9, -13.7, -12.2], "HSE06-D3(BJ)": [-18.8, -16.1, -14.2], "ωB97M-V": [-18.1, -15.5, -13.7], "spread": [3.4, 2.8, 2.3]}, "log10_rate_per_site_per_second_if_it_were_the_only_reaction": {"r²SCAN+rVV10": [-14.6, -11.9, -10.1], "rev-vdW-DF2": [-15.1, -12.3, -10.4], "optB88-vdW": [-11.7, -9.6, -8.1], "HSE06-D3(BJ)": [-14.6, -11.9, -10.0], "ωB97M-V": [-13.9, -11.4, -9.6], "spread": [3.4, 2.7, 2.3]}}]}}, "run_times": ["annealing of the layer with the learned potential PET-MAD and D3(BJ) (124 atoms): 361 s on 16 vCPUs (AMD EPYC).", "search for the precursor's poses on the layer with the learned potential PET-MAD and D3(BJ) (141 atoms): 1,066 s on 16 vCPUs (Intel Xeon).", "search for the precursor's reaction in the layer with the learned potential PET-MAD and D3(BJ), 3 runs (141 atoms): 1,954 to 2,702 s each on 16 vCPUs (AMD EPYC, Intel Xeon).", "r²SCAN+rVV10 relaxation of a molecule in the DFT code, with the learned potential PET-MAD choosing the steps, 2 runs (2 to 17 atoms): 14 to 42 s each on 8 vCPUs (AMD EPYC).", "r²SCAN+rVV10 single point of a molecule in the DFT code, with a search for lower electronic states, 2 runs (2 to 17 atoms): 18 to 45 s each on 8 vCPUs (AMD EPYC).", "r²SCAN+rVV10 relaxation, with the learned potential PET-MAD choosing the steps, 11 runs (124 to 141 atoms): 30 to 244 s each on 16 vCPUs (AMD EPYC, Intel Xeon).", "anneals by molecular dynamics, and relaxations with a learned potential, and not DFT, 5 runs (141 atoms): 52 to 215 s each on one shared H100.", "r²SCAN+rVV10 single point, with a search for lower electronic states, 10 runs (124 to 141 atoms): 83 to 437 s each on 16 vCPUs (AMD EPYC, Intel Xeon).", "r²SCAN+rVV10 search for a saddle in the DFT code, with the learned potential PET-MAD choosing the steps, 3 runs (141 atoms): 236 to 352 s each on 16 vCPUs (AMD EPYC).", "r²SCAN+rVV10 held relaxation, with the learned potential PET-MAD choosing the steps, 2 runs (141 atoms): 59 to 63 s each on 16 vCPUs (AMD EPYC).", "rev-vdW-DF2 single point, with a search for lower electronic states (124 atoms): 87 s on 16 vCPUs (Intel Xeon).", "optB88-vdW single point, with a search for lower electronic states (124 atoms): 76 s on 16 vCPUs (Intel Xeon).", "HSE06-D3(BJ) single point, with a search for lower electronic states (124 atoms): 702 s on 16 vCPUs (Intel Xeon).", "ωB97M-V single point, with a search for lower electronic states (124 atoms): 1,245 s on 16 vCPUs (Intel Xeon).", "rev-vdW-DF2 single point of a molecule in the DFT code, with a search for lower electronic states, 2 runs (2 to 17 atoms): 12 to 36 s each on 8 vCPUs (AMD EPYC).", "optB88-vdW single point of a molecule in the DFT code, with a search for lower electronic states, 2 runs (2 to 17 atoms): 10 to 38 s each on 8 vCPUs (AMD EPYC).", "HSE06-D3(BJ) single point of a molecule in the DFT code, with a search for lower electronic states (17 atoms): 16 s on one H200.", "ωB97M-V single point of a molecule in the DFT code, with a search for lower electronic states (17 atoms): 24 s on one H200.", "HSE06-D3(BJ) single point of a molecule in the DFT code, with a search for lower electronic states (2 atoms): 11 s on 8 vCPUs (AMD EPYC).", "ωB97M-V single point of a molecule in the DFT code, with a search for lower electronic states (2 atoms): 28 s on 8 vCPUs (AMD EPYC).", "rev-vdW-DF2 single points on 9 structures in the DFT code, with a search for lower electronic states (141 atoms): 702 s on 16 vCPUs (Intel Xeon).", "optB88-vdW single points on 9 structures in the DFT code, with a search for lower electronic states (141 atoms): 570 s on 16 vCPUs (Intel Xeon).", "HSE06-D3(BJ) single points on 9 structures in the DFT code, with a search for lower electronic states (141 atoms): 5,529 s on 16 vCPUs (Intel Xeon).", "ωB97M-V single points on 9 structures in the DFT code, with a search for lower electronic states (141 atoms): 10,956 s on 16 vCPUs (Intel Xeon)."]}